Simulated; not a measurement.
{"defect": "Al in place of Ta", "place": "in the electrode's outer plane at interface 1", "stack": "monoclinic HfO₂(001) between TaN(001) electrodes", "series": ["The electrode's outermost Ta site at interface 1, in a stack of monoclinic HfO₂(001) between TaN(001) electrodes, by what takes it", "Al in place of Ta, in a stack of monoclinic HfO₂(001) between TaN(001) electrodes, by its depth"], "model": "The clean cell has 310 atoms and an area of 132 Å², with sides of 11.5 and 11.6 Å. It repeats the electrode and the oxide with no vacuum, so it's a shorted capacitor with two interfaces, whose outer planes of metal are 19.0 Å apart. The electrode is 5 atomic planes of stoichiometric rock-salt TaN(001). It's strained by +3.4% and +2.0% in the plane, to fit the oxide, which has r²SCAN's lattice. The oxide has its exact formula, with no further oxygen for the electrode. From interface 1 to 2, its planes of 10 cations have 12, 18, 20, 20, 20, 19 and 11 O atoms before, between and after them. The electrode has drawn O outwards, so that the oxide's outer layers are rebuilt and have O vacancies of their own. The learned potential PET-MAD annealed its faces from 2200 K, with springs that kept the electrode whole and the layers from mixing. r²SCAN took the lowest of 2 such stacks, tried 28 local disturbances on it (none of the last round lowered it by over 0.06 eV), and relaxed its atoms and period. It is one model, and a real interface has many structures. ", "method": "Plane-wave PAW DFT, with waves that fade out about a cutoff of 510 eV and end at 561, a shifted 2×2×1 k-mesh and 0.2 eV of Gaussian smearing, extrapolated to none. The meta-GGA r²SCAN relaxed all the atoms. The screened hybrid HSE06, the meta-GGA LAK and the GGA PBEsol are single points on its structures. Each functional's last run had a search for lower electronic states, and a free spin unless a note says otherwise. A hybrid gives the oxide the widest gap of these, and is the least suited to the metal. The learned potential PET-MAD relaxed 16 starts at this site. r²SCAN relaxed 3 of the resulting forms. Before r²SCAN's lowest form was chosen, another learned potential relaxed 64 distortions of the best so far, and r²SCAN relaxed 3 of the new forms that it gave. The lattice is the clean stack's. Every formation energy includes r²SCAN's step to a 4×4×1 mesh, which is +0.03 eV. The oxide's band edges are its bulk's in the same functional, lined up by the potential at its inner atoms. The cell is neutral, so any charge on the defect comes from the electrodes, whose Fermi level sets it. Every value is for this cell's 7.5 × 10¹³ defects per cm², with no correction to a lone defect. Inside the oxide that density favours smaller charges, lowers a positive defect's levels and raises a negative one's. No value has vibrations or temperature.", "known_errors": "Against 10 measured barriers for electrons, in stacks with stoichiometric interfaces, HSE06 was 1.34 eV off on average (42% of their size), mostly too low. That failed our check, as it did no better between like cases than predicting no change. Against 8 measured barriers for electrons, in stacks with oxidised interfaces, HSE06 was 0.80 eV off on average (25% of their size), mostly too low. That failed our check, as it did no better between like cases than predicting no change. A defect's shift of the barrier had the measured sign in 9 of 9 cases in HSE06, as a median over sites, though 7 of those medians were under 0.1 eV. No formation energy or size of a shift was checked. Where this model's barriers differ from a real gate's, a defect inside the oxide can take another charge there, and its energy differs by about its charge times that. In r²SCAN, doubling the cell's area (at one k-point) lowered the formation energies of charged defects inside the oxide by 0.07 to 0.21 eV in HfO₂ (four cases, averaging 3.5% of their mean size) and by 0.4 to 0.5 eV in SiO₂ (three, 23%). It moved two in amorphous Al₂O₃ by −0.1 and +0.7 eV, the second of which had rebuilt the small cell's glass, and two at an interface by up to 0.06 eV. A harder search, from other random starts, agreed within 0.02 eV in 22 of 23 sampled cases, and lowered one O vacancy in a glass by 1.4 eV (23%). Both used only PET-MAD. Further starts from another learned potential lowered 5 of 50 cases by over 0.1 eV, by a median of 0.4 eV (19%) and up to 4.8, and the method says whether this case had those. No search annealed, so a lower form can still be missed, above all in a glass.", "notes": ["In r²SCAN the bonding also changed over 5 Å from the defect (N91–Ta102), which is particular to this model, and the bands' shifts include that dipole.", "The barrier's shift is this form's, and not the defect's in general. In r²SCAN another form, in which no atom has left its site, is 0.31 eV higher, and at this cell's density shifts it by −0.03 eV instead of −0.14.", "The clean oxide has filled states of its own in its gap, 0.5 eV under the Fermi level in r²SCAN.", "In HSE06 and LAK the program warned that some Bader basins are unstable, as they can be in a metal, so those atoms' charges are less sure."], "conventions": "A formation energy exchanges atoms with fcc Al and bcc Ta. A solid element has its r²SCAN structure and no spin, and a hybrid's energy for a metal is a doubtful zero. Edges and peaks count from the Fermi level, and the near atoms' places from the defect, with z rising through the oxide from interface 1 to 2. The barrier runs from the Fermi level to the oxide's conduction edge. The bands' shift fades towards a far electrode because the two are shorted. The barrier's shift follows that of the bands back to the nearer interface, and a positive one raises the electrode's effective work function.", "the_site_in_the_clean_stack_in_r²SCAN": [{"atom": "Ta128", "bonds_angstrom": ["N 2.12", "N 2.18", "N 2.22", "N 2.25", "O 2.28"], "bader_charge": 1.61}], "formation_energy_eV": {"HSE06": -0.03, "LAK": -0.2, "r²SCAN": -0.14, "PBEsol": 0.18}, "shift_of_that_barrier_eV": {"HSE06": -0.16, "LAK": -0.15, "r²SCAN": -0.14, "PBEsol": -0.1}, "agreement_of_the_functionals": {"formation_energy": "opposite signs, with a spread of 0.38 eV", "shift_of_the_barrier": "the same sign in all, with a spread of 0.06 eV, or 44% of its mean size"}, "relaxed_structure": {"r²SCAN": {"bonds_angstrom": {"Al311": {"O136": 1.81, "N98": 1.84, "N108": 1.86, "N120": 1.93}}, "new_bonds_between_host_atoms_angstrom": {"Ta88–N98": 2.22, "N91–Ta102": 2.25, "N111–Ta129": 2.54}, "broken_bonds_angstrom": {"Ta76–N98": 2.94, "N108–Ta119": 3.03}, "largest_move_of_a_host_atom_angstrom": {"within 5 Å": 1.0, "beyond": 0.55}, "near_atoms_angstrom": {"Al311": [0.0, 0.0, 0.0], "O136": [-0.57, -0.49, 1.65], "N98": [-0.64, 0.56, -1.64], "N108": [0.07, -1.8, -0.46], "N120": [1.58, 1.11, -0.14], "Ta110": [2.37, -1.44, -0.35], "Ta88": [-0.25, -1.42, -2.56], "Ta100": [1.35, 1.1, -2.43], "O135": [2.0, -1.48, 1.68], "N127": [-3.05, 0.28, -0.34], "Hf142": [-1.43, 0.93, 2.69], "N121": [-0.92, 3.09, -0.35], "N80": [2.05, -1.12, -2.42], "Hf146": [0.22, -2.22, 2.58], "Ta124": [1.12, 3.23, -0.35], "Ta119": [-2.96, -1.78, -0.38], "O151": [0.4, 1.48, 3.23]}}}, "other_minima_without_the_electronic_search": {"r²SCAN": [{"eV_higher": 0.31, "bonded_to": "four N and one O"}, {"eV_higher": 0.46, "bonded_to": "three N and one O"}, {"eV_higher": 0.63, "bonded_to": "three N and one O"}, {"eV_higher": 0.86, "bonded_to": "three N and one Hf"}, {"eV_higher": 1.05, "bonded_to": "two N, two O and one Ta"}]}, "electrons": {"HSE06": {"oxide_edges_nearest_the_defect_in_the_clean_stack_eV": {"valence": -4.72}, "bader_charges": {"Al311": 2.46, "O136": -1.51, "N98": -1.87, "N108": -1.94, "N120": -1.96}, "their_changes_from_the_clean_stack": {"O136": -0.16, "N98": -0.13, "N108": -0.22, "N120": -0.17}, "spin_on_the_near_atoms_muB": 0.0, "shift_of_the_oxide's_bands_eV_by_distance_from_that_interface": {"4 Å": -0.14, "7 Å": -0.11, "10 Å": -0.1, "12 Å": -0.08, "15 Å": -0.05}}, "LAK": {"oxide_edges_nearest_the_defect_in_the_clean_stack_eV": {"valence": -4.11, "conduction": 0.7}, "bader_charges": {"Al311": 2.49, "O136": -1.51, "N98": -1.91, "N108": -1.98, "N120": -2.0}, "their_changes_from_the_clean_stack": {"O136": -0.16, "N98": -0.13, "N108": -0.21, "N120": -0.17}, "spin_on_the_near_atoms_muB": 0.01, "shift_of_the_oxide's_bands_eV_by_distance_from_that_interface": {"4 Å": -0.13, "7 Å": -0.1, "10 Å": -0.09, "12 Å": -0.07, "15 Å": -0.04}}, "r²SCAN": {"oxide_edges_nearest_the_defect_in_the_clean_stack_eV": {"valence": -3.93}, "bader_charges": {"Al311": 2.48, "O136": -1.5, "N98": -1.84, "N108": -1.92, "N120": -1.95}, "their_changes_from_the_clean_stack": {"O136": -0.17, "N98": -0.14, "N108": -0.23, "N120": -0.18}, "spin_on_the_near_atoms_muB": 0.0, "shift_of_the_oxide's_bands_eV_by_distance_from_that_interface": {"4 Å": -0.12, "7 Å": -0.1, "10 Å": -0.09, "12 Å": -0.07, "15 Å": -0.05}}, "PBEsol": {"oxide_edges_nearest_the_defect_in_the_clean_stack_eV": {"valence": -3.5}, "bader_charges": {"Al311": 2.41, "O136": -1.45, "N98": -1.76, "N108": -1.83, "N120": -1.85}, "their_changes_from_the_clean_stack": {"O136": -0.18, "N98": -0.14, "N108": -0.23, "N120": -0.18}, "spin_on_the_near_atoms_muB": 0.0, "shift_of_the_oxide's_bands_eV_by_distance_from_that_interface": {"4 Å": -0.09, "7 Å": -0.08, "10 Å": -0.07, "12 Å": -0.06, "15 Å": -0.04}}}, "run_times": ["search of the defect's forms with the learned potential PET-MAD (310 atoms): 428 s on 16 vCPUs (AMD EPYC).", "relaxation with r²SCAN (310 atoms): 14 s on one H200.", "single point with r²SCAN, 3 runs (310 atoms): 575 to 1,690 s each on 32 vCPUs (AMD EPYC, AMD EPYC 9755).", "relaxation with r²SCAN, 6 runs (310 atoms): 405 to 2,619 s each on 32 vCPUs (AMD EPYC, AMD EPYC 9755, Intel Xeon).", "relaxations with a learned potential, and not DFT (310 atoms): 17 s on one shared H100.", "single point with r²SCAN (310 atoms): 98 s on one H100.", "relaxation with r²SCAN (310 atoms): 43 s on one H100.", "single point with HSE06 (310 atoms): 318 s on one H200.", "single point with HSE06 (310 atoms): 454 s on one H100.", "single point with LAK, 2 runs (310 atoms): 2,741 to 6,629 s each on 32 vCPUs (AMD EPYC, Intel Xeon).", "single point with PBEsol, 2 runs (310 atoms): 1,035 to 1,431 s each on 32 vCPUs (AMD EPYC)."]}